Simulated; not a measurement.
{"formula": "CdSc2Se4", "space_group": "Fd-3m", "property": "electric field gradients and quadrupole couplings", "method": {"name": "r²SCAN+rVV10", "program": "dft", "known_error": "In our tests on 74 crystals, 83 quadrupole couplings of various elements lay typically 10% from the measured ones, and within 25% four times in five, though small ones can be far off."}, "notes": ["The gradients are for atoms at rest. Vzz is the tensor's principal value of largest size. A coupling is the size of eQVzz/h, for the isotope's tabulated quadrupole moment Q (Stone, IAEA, INDC(NDS)-0833, 2021)."], "caution": "The crystal's structure or ground state is in some doubt; see the notes after the results.", "values": {"sites": {"Cd": {"Vzz_1e21_V_per_m2": 0.0}, "Sc": {"Vzz_1e21_V_per_m2": 0.03, "asymmetry": 0.0, "Vzz_axis": "along ⟨111⟩", "isotope": "45Sc", "quadrupole_coupling_size_MHz": 0.159, "highest_NQR_line_MHz": 0.034}, "Se": {"Vzz_1e21_V_per_m2": 10.2, "asymmetry": 0.0}}}, "structure": {"origin_choice": 2, "cell": {"a": 11.229}, "sites": [["Cd", "8a", 0.125, 0.125, 0.125], ["Sc", "16d", 0.5, 0.5, 0.5], ["Se", "32e", 0.2596, 0.2596, 0.2596]], "relaxed_in": "r²SCAN+rVV10", "starting_structure": "a calculated one from the Materials Project"}, "ground_state": {"method": "r²SCAN+rVV10", "program": "dft", "energy_above_hull_meV_per_atom": 0, "magnetic_order": "none"}, "notes_on_the_results": {"notes": ["Among the atoms of Sc, Vzz lies along 4 different directions.", "The remaining notes are on the crystal's structure and ground state.", "At its size, the gap in r²SCAN+rVV10 is typically 20 to 40% too narrow, by our tests, and can be under half the real one."]}, "run_times": {"this_property": ["r²SCAN+rVV10 single point with electric field gradients (14 atoms, 5×5×5 k-mesh): 19 s on 4 vCPUs (AMD EPYC)."]}}